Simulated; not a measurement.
{"formula": "Sr2Au3Ga4Ge", "space_group": "P-4m2", "property": "electric field gradients and quadrupole couplings", "method": {"name": "r²SCAN", "program": "dft", "known_error": "These runs use's own PAW data, which differ from the ground state's."}, "notes": ["The gradients are for atoms at rest. Vzz is the tensor's principal value of largest size. A coupling is the size of eQVzz/h, for the isotope's tabulated quadrupole moment Q (Stone, IAEA, INDC(NDS)-0833, 2021). A site's number counts its element's sites in the structure's order.", "Spin–orbit coupling is left out, which can move the gradients at and beside Au. In our tests it moved some heavy elements' by next to nothing, and Bi's in Bi₂Se₃ by over half."], "caution": "Some of these results are doubtful; see the notes after them.", "structure": {"cell": {"a": 4.467, "c": 10.702}, "sites": [["Sr", "2g", 0, 0.5, 0.2499], ["Au", "1a", 0, 0, 0], ["Au", "2g", 0, 0.5, 0.6278], ["Ga", "1c", 0.5, 0.5, 0.5], ["Ga", "1d", 0, 0, 0.5], ["Ga", "2g", 0, 0.5, 0.8668], ["Ge", "1b", 0.5, 0.5, 0]], "relaxed_in": "r²SCAN", "starting_structure": "a calculated one from the Alexandria database"}, "values": {"sites": {"Sr": {"Vzz_1e21_V_per_m2": 2.32, "asymmetry": 0.83, "isotope": "87Sr", "quadrupole_coupling_size_MHz": 17.1, "highest_NQR_line_MHz": 2.69}, "Au1": {"Vzz_1e21_V_per_m2": -9.91, "asymmetry": 0.0, "Vzz_axis": "along c", "isotope": "197Au", "quadrupole_coupling_size_MHz": 131, "highest_NQR_line_MHz": 65.5}, "Au2": {"Vzz_1e21_V_per_m2": -2.91, "asymmetry": 0.68, "Vzz_axis": "along c (towards a neighbouring Ga)", "isotope": "197Au", "quadrupole_coupling_size_MHz": 38.5, "highest_NQR_line_MHz": 20.7}, "Ga1": {"Vzz_1e21_V_per_m2": -3.34, "asymmetry": 0.0, "isotope": "69Ga", "quadrupole_coupling_size_MHz": 13.8, "highest_NQR_line_MHz": 6.91}, "Ga2": {"Vzz_1e21_V_per_m2": -2.34, "asymmetry": 0.0, "isotope": "69Ga", "quadrupole_coupling_size_MHz": 9.69, "highest_NQR_line_MHz": 4.84}, "Ga3": {"Vzz_1e21_V_per_m2": 2.71, "asymmetry": 0.31, "isotope": "69Ga", "quadrupole_coupling_size_MHz": 11.2, "highest_NQR_line_MHz": 5.7}, "Ge": {"Vzz_1e21_V_per_m2": -11.9, "asymmetry": 0.0, "isotope": "73Ge", "quadrupole_coupling_size_MHz": 56.3, "highest_NQR_line_MHz": 9.38}}}, "ground_state": {"method": "r²SCAN", "program": "dft", "energy_above_hull_meV_per_atom": 8, "magnetic_order": "none"}, "notes_on_the_results": {"notes": ["At Au2, a coarser mesh of k-points changes the gradient by 7%.", "By Löwdin's projections in the DFT code, Au1's d orbitals hold 9.60 electrons, and dxy + dx²−y² − (dxz + dyz)/2 − dz² is 0.00, with z along the axis of Vzz; Au2's d orbitals hold 9.55 electrons, and dxy + dx²−y² − (dxz + dyz)/2 − dz² is −0.01, with z along the axis of Vzz. These counts move charge from anions to cations, so they compare only between sites with like neighbours, and to about 0.03 electron. A positive imbalance makes Vzz more positive, but uneven p orbitals, which aren't counted, often outweigh it.", "The gradient at Au1 and Au2 is less sure than the known error says. Those of linear gold(I) were 11 to 38% too small, and those of square-planar gold(III) up to 1.9 mm/s off, most of all where the measured one is near zero.", "At Sr, Ga1, Ga2, Ga3 and Ge, a coarser mesh of k-points may change the gradient by up to a quarter, or by 0.04 × 10²¹ V/m² where it is small.", "Where the asymmetry is near 1, Vzz's sign and axis say little."]}, "run_times": {"this_property": ["r²SCAN single point with electric field gradients (10 atoms, 1,960 k-points): 93 s on 4 vCPUs (Intel Xeon).", "r²SCAN single point with electric field gradients on a coarser k-mesh as a check (10 atoms, 864 k-points): 72 s on 4 vCPUs (Intel Xeon).", "r²SCAN single point (10 atoms, 384 k-points): 44 s on 4 vCPUs (AMD EPYC).", "Together these used 14 vCPU-minutes."]}}